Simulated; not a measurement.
{"formula": "CoSbO4", "space_group": "I4_1md", "property": "surface energy and band edges", "of": {"face": "(3 1 0)", "terminations": ["2 O, with 2 O at 0.22 Å, CoSb at 0.40 Å and 2 O at 0.81 Å beneath it as cut", "2 O, with CoSb at 1.21 Å beneath it as cut"]}, "method": {"name": "r²SCAN+U (U = 2.3 eV on Co) on a slab", "program": "dft"}, "notes": ["The cut isn't flat, but goes round some atoms.", "The cut breaks 6.3 Co–O (1.94 Å) and 6.3 Sb–O (1.99 Å) bonds per nm², for the two new faces together.", "The slab's two sides differ, so its energy and stress are their means, and any pair of numbers is in the order of the terminations.", "The slab is bare and stoichiometric. A learned potential (PET-OMat) chose its cut and starting positions, from which r²SCAN+U relaxed it, with its middle held.", "The values leave out spin–orbit coupling.", "The remaining notes are on the crystal's structure and ground state.", "In our tests on oxides, the gap in r²SCAN with a U missed measured ones by 0.5 eV on average, and was about as often too wide as too narrow.", "r²SCAN+U can choose the wrong magnetic order, or give one to a crystal that really has none."], "caution": "Some of these results are doubtful; see the notes after them.", "structure": {"cell": {"a": 6.475, "c": 6.183}, "sites": [["Co", "4a", 0, 0, 0], ["Sb", "4a", 0, 0, 0.4867], ["O", "8b", 0, 0.2011, 0.247], ["O", "8b", 0, 0.1927, 0.7372]], "relaxed_in": "r²SCAN+U (U = 2.3 eV on Co)", "starting_structure": "a calculated one from the Alexandria database", "slab": {"atoms": 96, "thickness_A": 16.4, "surface_cell": {"a": 6.18, "b": 10.69, "gamma": 106.8}}}, "values": {"mean_surface_energy_J_per_m2": null, "ionisation_energy_eV": null, "electron_affinity_eV": null}, "ground_state": {"method": "r²SCAN+U", "program": "dft", "energy_above_hull_meV_per_atom": 30, "magnetic_order": "antiferromagnetic", "kind_of_order_is_decided_in_this_method": false}, "notes_on_the_results": {"notes": ["Those differ slightly, which adds to the error of any difference between the runs, and can by itself fail a check.", "The slab, or the cell that it's set against, may not have kept the crystal's state of spins and orbitals, since the slab has under a quarter of that cell's gap. So its figures are unreliable, and none is given as a value.", "In the slab's middle, the orbitals that have a U started from the crystal's own filling. Near its faces they went on from a thinner slab's, which had started from that too. The free atoms were slightly shaken. Some or all of the outer Co ions ended in another filling than the crystal's. The outer ions' other fillings weren't searched, and one may lie lower."], "on_the_method": {"known_error": "None applies, since it gives no value."}}, "run_times": {"this_property": ["The learned potential PET-OMat, first guess at the structure, which DFT may not use (12 atoms): 8 s on 4 vCPUs (AMD EPYC).", "The learned potential PET-OMat, screening and relaxations of candidate slabs, 4 runs (at most 96 atoms): from 77 s (1 face) to 4.8 min (13 faces) on 16 vCPUs (AMD EPYC), summing to 10 min.", "r²SCAN+U relaxation in a fixed cell, 10 runs (spin-polarised): from 15 s (12 atoms, 96 k-points, 5 steps) to 7.1 min (72 atoms, 16 k-points, cell with vacuum, 7 steps) on 16 vCPUs (AMD EPYC), summing to 22 min.", "r²SCAN+U single point, 6 runs (12 atoms, spin-polarised): from 11 s (128 k-points) to 90 s (255 k-points) on 4 vCPUs, summing to 3.9 min.", "r²SCAN+U single point, 16 runs (spin-polarised): from 20 s (36 atoms, 9 k-points, cell with vacuum) to 50 min (96 atoms, 54 k-points, cell with vacuum) on 16 vCPUs, summing to 91 min.", "r²SCAN+U single point with band energies, 3 runs (spin-polarised, cell with vacuum): from 2.9 min (60 atoms, 16 k-points, bands at 38 k-points) to 9.6 min (96 atoms, 15 k-points, bands at 17 k-points) on 16 vCPUs, summing to 17 min.", "r²SCAN+U single point with band energies (12 atoms, 4×4×4 k-mesh, bands at 1 k-point, spin-polarised): 7 s on 4 vCPUs (AMD EPYC).", "HSE06 single point (12 atoms, 4×4×4 k-mesh, spin-polarised): 27 s on 16 vCPUs (AMD EPYC).", "HSE06 single point, with its SCF unconverged, 5 runs (spin-polarised, cell with vacuum): from 2.7 min (36 atoms, 9 k-points) to 11 min (48 atoms, 9 k-points) on 16 vCPUs (AMD EPYC), summing to 42 min.", "HSE06 single point, unfinished (48 atoms, 9 k-points, spin-polarised, cell with vacuum): 13 h on 16 vCPUs (AMD EPYC).", "r²SCAN+U single point, with its SCF unconverged (60 atoms, 16 k-points, spin-polarised, cell with vacuum): 22 min on 16 vCPUs (AMD EPYC).", "r²SCAN+U single point, with its SCF unconverged, 2 runs (spin-polarised, cell with vacuum): 52 min (60 atoms, 100 k-points) and 3.7 h (120 atoms, 60 k-points) on 32 vCPUs (AMD EPYC).", "r²SCAN+U single point, 3 runs (spin-polarised, cell with vacuum): from 33 min (60 atoms, 16 k-points) to 2.3 h (120 atoms, 60 k-points) on 32 vCPUs (AMD EPYC), summing to 3.5 h.", "r²SCAN+U single point, out of memory, 2 runs (spin-polarised, cell with vacuum): 5 s (60 atoms, 100 k-points) and 35 s (120 atoms, 60 k-points) on 32 vCPUs.", "r²SCAN+U relaxation in a fixed cell, with its SCF unconverged (60 atoms, 6 k-points, spin-polarised, cell with vacuum, 1 step): 14 min on 16 vCPUs (AMD EPYC).", "r²SCAN+U relaxation in a fixed cell (60 atoms, 6 k-points, spin-polarised, cell with vacuum, 10 steps): 1.7 h on 32 vCPUs (Intel Xeon).", "Together these used 572 vCPU-hours.", "These runs were for 5 cuts of its faces together."]}}